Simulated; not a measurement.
{"formula": "Sr2PtAu3Sn4", "space_group": "P-4m2", "property": "orbital make-up of the electronic states", "method": {"name": "r²SCAN, with Löwdin's projections of the states", "program": "our DFT code", "known_error": "In our tests on 61 crystals, our DFT code and VASP agreed within 0.05 eV on a centre and 1 point on a share nine times in ten, but another choice of orbitals often changes a share by 10 to 60% of itself, and typically moves a centre by 0.1 eV, or by 0.3 for an early metal's d and 0.7 for a metal's p."}, "notes": ["Our DFT code projects the states on free atoms' orbitals, made orthogonal by Löwdin's method, and our own script averages over energy, so counts and shares are approximate.", "A shell's centre is the mean energy of the middle 80% of its filled states, over all its element's atoms, and its marks are the means around their 10% and 90% points. Its count includes its share of the bonds, so a formally empty shell has one too.", "Energies are from the Fermi level, and states are counted down to −12 eV, or −17 for Sn 5s and Sn 5p. A shell may have gaps between its marks, so its centre is a mean and needn't be a level. Weight in a distant band can pull a mark far out, and the centre too.", "Densities of states are of both spins, and are converged to about 5%, except beside narrow peaks and in dips. Those at the Fermi level are averaged over about 0.1 eV, so beside a steep edge they take in its tail.", "The rest of the states lies in shells that aren't named, such as most elements' outer s, or in no orbital, as between the atoms. Most metals' empty p shells aren't projected on, so their neighbours' counts and shares take in part of that weight.", "The empty d shell of Sr is projected on for the shares, and not for the counts.", "The d shell of Sr is wide enough to take in part of the neighbours' states, so its weight at the Fermi level can be too high.", "These states are calculated without spin–orbit coupling, which would split Au 5d, Pt 5d and Sn 5p."], "structure": {"cell": {"a": 4.712, "c": 11.144}, "sites": [["Sr", "2g", 0, 0.5, 0.2372], ["Pt", "1a", 0, 0, 0], ["Au", "1b", 0.5, 0.5, 0], ["Au", "2g", 0, 0.5, 0.6387], ["Sn", "1c", 0.5, 0.5, 0.5], ["Sn", "1d", 0, 0, 0.5], ["Sn", "2g", 0, 0.5, 0.8799]], "relaxed_in": "r²SCAN", "starting_structure": "a calculated one from the Alexandria database"}, "values": {"filled_shells": {"Pt 5d": {"electrons_per_atom": 9.2, "centre_eV": -3.11, "lower_mark_eV": -4.5, "upper_mark_eV": -1.5}, "Au 5d": {"electrons_per_atom": 9.7, "centre_eV": -5.12, "lower_mark_eV": -6.0, "upper_mark_eV": -3.7}, "Sn 5s": {"electrons_per_atom": 1.6, "centre_eV": -7.51, "lower_mark_eV": -9.8, "upper_mark_eV": -2.1}, "Sn 5p": {"electrons_per_atom": 3.1, "centre_eV": -3.15, "lower_mark_eV": -6.4, "upper_mark_eV": -0.5}}, "states_at_the_fermi_level_per_eV_per_atom": 0.44, "mean_states_per_eV_per_atom_in_ranges_from_the_fermi_level": {"−1.5 to 0 eV": 0.45, "−0.3 to 0 eV": 0.46, "0 to 0.3 eV": 0.39, "0 to 1.5 eV": 0.33}, "shares_at_the_fermi_level_percent": {"Sn 5p": 45, "Sr 4d": 19, "Pt 5d": 9, "Sn 5s": 8, "Au 5d": 7, "the rest": 11}, "states_at_the_fermi_level_per_eV_per_atom_of_its_element": {"Sr 4d": 0.42, "Pt 5d": 0.38, "Au 5d": 0.11, "Sn 5s": 0.084, "Sn 5p": 0.5}}, "ground_state": {"method": "r²SCAN", "program": "our DFT code", "energy_above_hull_meV_per_atom": 35, "magnetic_order": "none"}, "notes_on_the_results": {"notes": ["Within 1.5 eV of the Fermi level the density of states, per eV and atom and averaged over about 0.1 eV, is highest (0.54) at the lower end of that range. Within 1.5 eV of the Fermi level it is lowest (0.24) at +1.30 eV."]}, "run_times": {"this_property": ["Our DFT code, r²SCAN single point with density of states, 2 runs (10 atoms, 256 k-points, 1,176-point k-mesh for the density of states): 38 to 50 s each on 16 vCPUs (AMD EPYC).", "Of these, the runs added for the analysis of the shells (methods run: r²SCAN) used 10 vCPU-minutes.", "Of these, the runs added for the analysis of the Fermi level (methods run: r²SCAN) used 13 vCPU-minutes.", "A calculation may also rest on runs that weren't added for it."]}}